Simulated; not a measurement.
{"formula": "AuSn", "space_group": "Pnma", "property": "Mössbauer parameters", "of": {"nucleus": "119Sn"}, "method": {"name": "r²SCAN", "program": "dft", "known_error": "In our tests its isomer shifts missed 27 measured ones by 0.12 mm/s on average, and its splittings were typically a quarter off, and too large for tin(II)."}, "notes": ["The parameters are for atoms at rest. Velocities are for the γ ray of 23.87 keV. The splitting has the sign of eQVzz, for the excited level's tabulated quadrupole moment Q of −132 mb (Stone, IAEA, INDC(NDS)-0833, 2021).", "The isomer shift is against CaSnO₃ or SnO₂, from the density at the nucleus by a straight line that is fitted to the measured shifts of 27 sites. How well it ranks similar crystals hasn't been tested.", "Spin–orbit coupling is left out, which can move the gradients at and beside Au and Sn. In our tests it moved some heavy elements' by next to nothing, and Bi's in Bi₂Se₃ by over half."], "structure": {"cell": {"a": 8.609, "b": 3.639, "c": 5.614}, "sites": [["Au", "4c", 0.0908, 0.25, 0.1654], ["Sn", "4c", 0.1516, 0.25, 0.6585]], "relaxed_in": "r²SCAN", "starting_structure": "a calculated one from the Alexandria database"}, "values": {"sites": {"Sn": {"isomer_shift_mm_per_s": 2.45, "quadrupole_splitting_mm_per_s": 0.59, "Vzz_1e21_V_per_m2": -6.45, "asymmetry": 0.78, "Vzz_axis": "at 42° to its shortest bond (to Au)"}}}, "ground_state": {"method": "r²SCAN", "program": "dft", "energy_above_hull_meV_per_atom": 32, "magnetic_order": "none"}, "notes_on_the_results": {"notes": ["By Löwdin's projections, Sn's valence shell holds 1.71 s and 2.58 p electrons, of which the p orbital along the axis of Vzz holds 0.94 electrons, and the two across it 0.82 each on average. These counts move charge from anions to cations, so they compare only between sites with like neighbours, and to about 0.03 electron. In our tests an imbalance of under 0.2 electron followed the gradient poorly. In a few test crystals an s electron was worth about +3.6 mm/s of shift, and a p electron −0.4.", "The remaining notes are on the crystal's structure and ground state.", "The crystal lies 32 meV per atom above another structure of this formula, a measured one (COD 1510301) in space group P6_3/mmc."]}, "run_times": {"this_property": ["r²SCAN single point with electric field gradients, 2 runs (8 atoms): 9 s (1,040 k-points) and 19 s (2,240 k-points) on 16 vCPUs (AMD EPYC).", "r²SCAN single point (8 atoms, 480 k-points): 25 s on 4 vCPUs (AMD EPYC).", "Together these used 9.1 vCPU-minutes."]}}